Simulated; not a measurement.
{"formula": "SrWO4", "space_group": "P2_1/c", "property": "Bader charges", "method": {"name": "r²SCAN, with Bader's analysis of the density", "program": "our DFT code", "known_error": "In our tests on over 100 crystals, our DFT code's and VASP's mean charges of an element differed by 0.01 e in the median, and by about 0.3 e at most, in perchlorates, where our DFT code's match a calculation with all the electrons."}, "notes": ["A Bader charge is not an oxidation state: in a salt it's usually smaller, and in an alloy it also counts how the atoms share the space.", "Our own script averages the atoms' charges, and gives any maximum of the density on a bond between two like atoms of a non-metal or metalloid to those atoms.", "The values leave out spin–orbit coupling.", "The remaining notes are on the crystal's structure and ground state.", "In a wide-gap oxide of Ti, V, Nb, Ta, Mo or W, the gap in r²SCAN is typically 0 to 15% below the measured edge of absorption, by our tests."], "values": {"mean_charges_e": {"Sr": 1.71, "W": 2.91, "O": -1.15}, "mean_basin_volumes_Å3": {"Sr": 16.9, "W": 11.4, "O": 16.5}}, "structure": {"cell": {"a": 7.137, "b": 7.536, "c": 8.735, "beta": 126.71}, "sites": [["Sr", "4e", 0.1723, 0.1514, 0.2725], ["W", "4e", 0.3159, 0.6653, 0.1966], ["O", "4e", 0.1262, 0.6482, 0.6107], ["O", "4e", 0.1839, 0.0032, 0.7477], ["O", "4e", 0.3368, 0.6044, 0.0112], ["O", "4e", 0.3909, 0.2189, 0.1117]], "relaxed_in": "r²SCAN", "starting_structure": "a guess, made by putting other elements into another crystal's structure, and relaxing or resizing it with learned potentials"}, "ground_state": {"method": "r²SCAN", "program": "our DFT code", "energy_above_hull_meV_per_atom": 65, "magnetic_order": "none"}, "notes_on_the_results": {"notes": ["The remaining notes are on the crystal's structure and ground state.", "The crystal lies 65 meV per atom above another structure of this formula, one from the Materials Project in space group I4_1/a."]}, "run_times": {"this_property": ["Our DFT code, r²SCAN single point with Bader charges (24 atoms, 120 k-points): 16 s on 16 vCPUs (AMD EPYC)."]}}